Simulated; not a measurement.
{"formula": "CoMnBr4", "space_group": "C2/m", "property": "magnetic ordering temperature, exchange couplings and magnons", "method": {"name": "r²SCAN+U+rVV10 (U = 2.3 eV on Co and 1.7 eV on Mn) fit to collinear orders' energies, with a classical Monte Carlo", "program": "The DFT code and UppASD 6.0.2", "known_error": "On oxides and fluorides with a U it was mostly too low, and came within a quarter of the measured ordering temperature for 7 of 9 in our first test but only 1 of 11 in a second, where it gave 0.1 to 2 times the measured one, and it was far too high for a ferromagnetic iodide."}, "notes": ["These values belong to the calculated collinear order, which may well not be the real one, and another order would have others.", "The couplings are from the energies of collinear orders, with the relaxed crystal held. 29 runs were made, in cells of up to 24 atoms. The k-meshes have 16 to 60 points.", "The model leaves out anisotropy, which can hold a collinear order against a small gain.", "The Curie–Weiss temperature is much rougher than an ordering temperature, and can have the wrong sign where couplings compete.", "A coupling's neighbours are the number of such pairs that an atom of its first site has, on average.", "With a U the couplings and magnons may still be too strong. Classical spins order too low, which can hide that in the temperature.", "The remaining notes are on the crystal's structure and ground state.", "In our tests on five chlorides and bromides, the gap in r²SCAN with a U was up to 1.5 eV too narrow.", "r²SCAN+U+rVV10 can choose the wrong magnetic order, or give one to a crystal that really has none."], "caution": "Some of these results are doubtful; see the notes after them.", "structure": {"cell": {"a": 14.022, "b": 3.802, "c": 6.592, "beta": 118.09}, "sites": [["Co", "2a", 0, 0, 0], ["Mn", "2d", 0, 0.5, 0.5], ["Br", "4i", 0.1206, 0, 0.4462], ["Br", "4i", 0.3817, 0, 0.0405]], "relaxed_in": "r²SCAN+U+rVV10 (U = 2.3 eV on Co and 1.7 eV on Mn)", "starting_structure": "a calculated one from the Alexandria database"}, "values": {"neel_temperature_K": null, "mean_field_temperature_K": null, "curie_weiss_temperature_K": 1.3, "model_keeps_the_order": false, "magnon_bandwidth_meV": null, "mean_spins_with_what_they_induce_μB": {"Co": 3.0, "Mn": 5.0}, "chief_couplings": [{"pair": "Co–Co", "distance_Å": 3.8, "neighbours": 2, "spins": "parallel", "J_meV": 0.95}, {"pair": "Co–Co", "distance_Å": 6.59, "neighbours": 2, "spins": "parallel", "J_meV": -0.02}, {"pair": "Co–Co", "distance_Å": 7.26, "neighbours": 4, "spins": "opposed", "J_meV": -0.28}, {"pair": "Co–Co", "distance_Å": 7.26, "neighbours": 4, "spins": "opposed", "J_meV": -0.07}, {"pair": "Co–Co", "distance_Å": 7.61, "neighbours": 4, "spins": "parallel", "J_meV": -0.33}, {"pair": "Co–Co", "distance_Å": 7.61, "neighbours": 2, "spins": "parallel", "J_meV": -0.21}, {"pair": "Mn–Mn", "distance_Å": 3.8, "neighbours": 2, "spins": "parallel", "J_meV": 0.39}, {"pair": "Mn–Mn", "distance_Å": 6.59, "neighbours": 2, "spins": "parallel", "J_meV": -0.12}, {"pair": "Mn–Mn", "distance_Å": 7.26, "neighbours": 4, "spins": "opposed", "J_meV": -0.13}, {"pair": "Mn–Mn", "distance_Å": 7.26, "neighbours": 4, "spins": "opposed", "J_meV": -0.02}, {"pair": "Mn–Mn", "distance_Å": 7.61, "neighbours": 4, "spins": "parallel", "J_meV": -0.29}, {"pair": "Mn–Mn", "distance_Å": 7.61, "neighbours": 2, "spins": "parallel", "J_meV": -0.14}, {"pair": "Co–Mn", "distance_Å": 3.8, "neighbours": 4, "spins": "parallel", "J_meV": 0.63}, {"pair": "Co–Mn", "distance_Å": 6.19, "neighbours": 2, "spins": "opposed", "J_meV": -0.04}, {"pair": "Co–Mn", "distance_Å": 6.59, "neighbours": 4, "spins": "parallel", "J_meV": 0.03}, {"pair": "Co–Mn", "distance_Å": 7.26, "neighbours": 4, "spins": "opposed", "J_meV": -0.14}]}, "ground_state": {"method": "r²SCAN+U+rVV10", "program": "dft", "energy_above_hull_meV_per_atom": 5, "magnetic_order": "antiferromagnetic"}, "notes_on_the_results": {"notes": ["They are fitted to E = −Σ J e·e over pairs of unit vectors, so a positive J favours parallel spins. There are 16 couplings, out to 7.6 Å, which take in those of longer bonds. The fit misses the energies by 0.01 meV per spin, where those energies span 3.6 meV per spin.", "All of one atom's couplings add up to: Co +4.80, Mn +3.02 meV. In such a sum each counts as positive where it favours this order. In the model, parallel spins lie 1.6 meV per spin above this order, with the structure held.", "Cooled in UppASD, the model ends in a spiral or canted state, 0.20 meV per spin below this order. That gain is 9.3% of the cooled state's energy. In that state the Co–Mn pairs at 3.80 Å that are parallel in this order have a mean cosine of +0.62, and the Co–Co pairs at 7.61 Å that are parallel in this order have a mean cosine of +0.19.", "In a classical Monte Carlo (UppASD) the cooled state orders at 11 K, against 17 K in mean field. Since that state isn't the collinear order that was calculated, neither of its temperatures is given as a value.", "With the same couplings, quantum spins that all had one S would have mean-field and Curie–Weiss temperatures (S + 1)/S times as large as these classical ones. But the model's moments differ in size, and if the real spins do too, no such factor holds."]}, "run_times": {"this_property": ["r²SCAN+U+rVV10 single point, 12 runs (spin-polarised): from 12 s (6 atoms, 60 k-points) to 51 s (12 atoms, 36 k-points) on 4 vCPUs (Intel Xeon), summing to 5.7 min.", "r²SCAN+U+rVV10 single point, 17 runs (spin-polarised): from 6 s (12 atoms, 36 k-points) to 41 s (24 atoms, 18 k-points) on 16 vCPUs, summing to 5.1 min.", "UppASD, classical Heisenberg Monte Carlo temperature scan with the model's ground state (4 spins and 64 couplings per cell, supercells of some thousands of spins): 54 s on 16 vCPUs (AMD EPYC).", "Together these used 2.0 vCPU-hours."]}}